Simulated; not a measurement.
{"material": "amorphous Sn₅₂Si₂₁W₂₀Ga₇ oxide", "family": "amorphous oxide semiconductors", "design": {"base": "Sn", "second": "W", "second_percent": 20, "third": "Si", "third_percent": 21, "fourth": "Ga", "fourth_percent": 7}, "nominal_atomic_percent": {"Ga": 2.21, "O": 68.4, "Si": 6.64, "Sn": 16.43, "W": 6.32}, "method": "One cell of this glass, which learned potentials quenched from the melt and DFT then relaxed. One cell's values scatter about the glass's. Springs kept the hot anions from pairing. So fast a quench leaves more disorder than a real glass has, and the composition may really crystallise or unmix. VASP then calculated the cells in r²SCAN+rVV10 at one k-point, without spin. A cell counts as relaxed if no force is over 0.15 eV/Å. A learned potential proposes how the ions follow a strain or a field, and directions in which it slides are pinned. That can leave one cell's modulus a fifth too high. The moduli are Voigt's averages, an upper bound. Neighbours are counted within 1.32 times the cation's usual distance to its three nearest anions, and their means are over the cations. The mean bond length averages each kind of bond's median. The formation energy is from the elements' crystals and molecules, whose runs had their own cutoff and k-meshes, with no correction. The electrons' responses are plain r²SCAN's. The spectrum is of independent electrons on a finer mesh, with the empty bands raised by HSE06's shift. Tauc's line is fitted where α is 30,000 to 200,000 per cm, and no gap is given where it ends well below the cells' lowest transitions. The index is at 633 nm, from ε∞ in a finite field, with that spectrum's dispersion.", "check_against_measurements": {"summary": "Against measurements on dense films and bulk glasses of oxides and oxynitrides, this method's mean error, and its root-mean-square error in a change, were: density 1% low and 5% (45 cases); Young's modulus 18% low and 21% (29 cases); index 1% high and 3% (34 cases); dielectric constant κ 3% low and 37% (76 cases); Tauc gap 13% low and 23% (31 cases, and 1 with no value). Over amorphous materials of all sorts, they were 1% high and 2% for 50 bond lengths, and 1% high and 13% for 53 coordination numbers. No formation energy or thermal conductivity was compared.", "properties": {"density": {"bar": "met", "least_change_taken_as_resolved": "12%"}, "Young's modulus": {"bar": "missed, with an error in a change of 21% (23% among films), against a bar of 11% and 64% for predicting no change", "least_change_taken_as_resolved": "26%"}, "refractive index": {"bar": "missed, with an error in a change of 4.1% among films, against a bar of 3.5% and 19% for predicting no change", "least_change_taken_as_resolved": "7%"}, "dielectric constant κ": {"bar": "missed, with an error in a change of 37% (45% among films), against a bar of 15% and 90% for predicting no change", "least_change_taken_as_resolved": "57%"}, "mean bond length": {"bar": "missed, with an error in a change of 2.7% among films, against a bar of 2% and 22% for predicting no change", "least_change_taken_as_resolved": "4%"}, "mean coordination number": {"bar": "missed, with an error in a change of 13% (15% among films), against a bar of 10% and 69% for predicting no change", "least_change_taken_as_resolved": "17%"}}}, "atoms_in_the_cell": {"Ga": 2, "O": 70, "Si": 6, "Sn": 17, "W": 7}, "density_g_per_cm3": 5.639, "youngs_modulus_gpa": 84.102, "mean_coordination": 5.062, "mean_bond_length_angstrom": 1.928, "formation_energy_ev_per_atom": -2.058, "bulk_modulus_gpa": 63.895, "shear_modulus_gpa": 32.836, "failures": [], "structure_from_the_learned_potential": {"cubic_cell_side_angstrom": 11.232, "positions_angstrom": {"Ga": [[1.024, 8.009, 4.727], [7.093, 7.952, 2.258]], "O": [[0.233, 8.211, 6.52], [9.547, 8.61, 8.332], [7.09, 7.001, 3.983], [7.154, 8.821, 0.594], [4.462, 2.78, 8.759], [1.262, 8.496, 0.78], [9.807, 2.754, 3.771], [8.783, 3.034, 9.26], [9.821, 9.617, 0.039], [9.287, 0.008, 2.654], [10.704, 4.58, 10.378], [5.472, 4.994, 10.92], [7.128, 10.423, 6.868], [2.631, 5.706, 0.422], [0.425, 2.033, 8.056], [9.228, 2.711, 6.437], [7.242, 1.323, 4.676], [9.958, 10.253, 5.992], [2.814, 7.224, 2.61], [11.189, 8.944, 3.526], [5.483, 0.153, 9.56], [1.778, 4.239, 9.381], [3.264, 8.571, 7.537], [0.884, 10.568, 7.608], [1.199, 6.17, 4.438], [9.439, 0.405, 8.176], [0.525, 4.028, 1.446], [4.178, 6.693, 5.848], [6.725, 7.08, 7.165], [7.933, 4.715, 5.236], [3.096, 3.061, 11.155], [9.002, 8.022, 5.648], [4.732, 11.061, 3.892], [5.483, 5.001, 3.984], [8.97, 2.084, 1.229], [3.978, 5.909, 8.637], [5.901, 2.402, 0.224], [7.298, 6.723, 10.125], [9.692, 5.103, 7.825], [0.016, 4.057, 5.485], [6.828, 6.214, 1.611], [2.962, 4.481, 2.978], [0.62, 10.993, 0.995], [8.915, 8.405, 2.576], [4.405, 2.394, 3.992], [1.206, 5.793, 7.051], [8.094, 4.543, 0.18], [2.585, 4.137, 5.547], [1.851, 9.791, 9.823], [2.631, 8.748, 4.981], [7.316, 9.762, 4.347], [11.004, 1.644, 10.643], [5.329, 8.566, 2.71], [7.173, 9.501, 9.383], [4.806, 1.128, 6.556], [6.873, 2.083, 7.791], [5.56, 11.075, 1.275], [7.179, 3.487, 2.799], [0.671, 7.295, 9.371], [5.061, 3.808, 6.391], [8.133, 0.655, 10.474], [6.907, 4.655, 8.006], [4.0, 9.24, 0.333], [5.127, 9.153, 5.728], [2.732, 10.189, 2.273], [0.205, 6.437, 1.981], [9.692, 7.045, 0.209], [9.109, 5.347, 2.767], [3.019, 0.463, 11.166], [11.144, 1.338, 5.522]], "Si": [[3.761, 8.272, 6.014], [1.251, 5.067, 5.638], [10.379, 2.758, 5.233], [6.854, 5.698, 0.058], [5.284, 2.43, 7.361], [9.912, 8.766, 6.778]], "Sn": [[5.757, 9.81, 10.819], [9.933, 0.36, 0.499], [1.448, 8.665, 8.212], [3.673, 4.736, 10.135], [0.301, 5.481, 8.764], [8.556, 8.28, 10.2], [6.957, 8.218, 5.632], [10.051, 5.153, 0.983], [9.336, 9.738, 4.062], [10.655, 8.318, 1.518], [5.296, 5.756, 7.237], [7.743, 2.597, 10.974], [8.26, 1.769, 3.11], [7.435, 0.15, 8.563], [0.975, 3.136, 10.921], [4.411, 1.633, 10.465], [6.014, 11.205, 5.42]], "W": [[2.069, 10.106, 0.344], [4.517, 10.114, 2.412], [7.497, 5.112, 3.6], [2.005, 5.83, 2.092], [10.974, 0.661, 7.278], [8.448, 3.821, 7.719], [4.077, 3.988, 4.423]]}}, "structure_relaxed_by_dft": {"cubic_cell_side_angstrom": 11.17, "positions_angstrom": {"Ga": [[1.037, 7.998, 4.68], [7.063, 7.9, 2.277]], "O": [[0.261, 8.205, 6.472], [9.504, 8.592, 8.285], [7.085, 6.946, 4.028], [7.128, 8.76, 0.598], [4.45, 2.763, 8.726], [1.255, 8.404, 0.725], [9.744, 2.691, 3.715], [8.722, 3.029, 9.15], [9.761, 9.559, 0.018], [9.199, 0.01, 2.603], [10.622, 4.555, 10.308], [5.437, 4.916, 10.876], [7.104, 10.337, 6.803], [2.587, 5.696, 0.415], [0.452, 2.084, 8.036], [9.259, 2.607, 6.403], [7.187, 1.318, 4.657], [9.912, 10.253, 5.945], [2.816, 7.234, 2.596], [11.155, 8.945, 3.483], [5.441, 0.152, 9.503], [1.766, 4.235, 9.304], [3.263, 8.535, 7.507], [0.898, 10.555, 7.543], [1.233, 6.152, 4.385], [9.409, 0.405, 8.14], [0.507, 3.979, 1.435], [4.145, 6.642, 5.813], [6.681, 7.077, 7.169], [7.87, 4.607, 5.32], [3.065, 3.043, 11.096], [8.983, 8.004, 5.608], [4.644, 10.991, 3.877], [5.455, 4.998, 3.993], [8.921, 2.105, 1.195], [3.974, 5.943, 8.634], [5.891, 2.345, 0.268], [7.233, 6.673, 10.073], [9.627, 5.072, 7.721], [11.135, 4.087, 5.386], [6.784, 6.16, 1.642], [2.959, 4.47, 2.953], [0.574, 10.908, 1.045], [8.884, 8.34, 2.578], [4.406, 2.367, 3.941], [1.201, 5.774, 6.995], [8.053, 4.516, 0.193], [2.53, 4.062, 5.499], [1.859, 9.785, 9.769], [2.646, 8.731, 4.935], [7.277, 9.717, 4.287], [10.955, 1.596, 10.559], [5.294, 8.479, 2.741], [7.126, 9.428, 9.31], [4.74, 1.091, 6.524], [6.839, 2.058, 7.687], [5.561, 10.977, 1.295], [7.104, 3.478, 2.811], [0.651, 7.276, 9.305], [4.995, 3.772, 6.346], [8.083, 0.637, 10.409], [6.844, 4.63, 7.962], [3.978, 9.162, 0.354], [5.109, 9.11, 5.698], [2.674, 10.068, 2.282], [0.185, 6.401, 2.001], [9.631, 6.984, 0.215], [9.057, 5.293, 2.81], [3.009, 0.469, 0.026], [0.041, 1.356, 5.455]], "Si": [[3.749, 8.231, 5.982], [1.233, 5.043, 5.584], [10.361, 2.722, 5.159], [6.802, 5.655, 0.083], [5.231, 2.399, 7.314], [9.884, 8.763, 6.735]], "Sn": [[5.731, 9.747, 10.764], [9.86, 0.358, 0.498], [1.451, 8.658, 8.173], [3.631, 4.732, 10.092], [0.279, 5.464, 8.698], [8.511, 8.214, 10.139], [6.95, 8.218, 5.649], [9.983, 5.102, 1.003], [9.298, 9.707, 4.029], [10.602, 8.275, 1.498], [5.264, 5.734, 7.215], [7.703, 2.592, 10.864], [8.165, 1.763, 3.061], [7.417, 0.131, 8.494], [0.955, 3.116, 10.831], [4.385, 1.625, 10.437], [5.951, 11.134, 5.376]], "W": [[2.037, 10.053, 0.376], [4.471, 10.015, 2.404], [7.454, 5.073, 3.664], [1.993, 5.833, 2.103], [10.934, 0.724, 7.222], [8.376, 3.794, 7.587], [4.056, 3.953, 4.41]]}}, "run_times": ["melt and quench on the learned potential PET-MAD-S 1.6 (with VASP's single points, to correct its pressure), 6 runs (98 to 102 atoms): 1,973 to 8,838 s each on 16 vCPUs (AMD EPYC, Intel Xeon).", "r²SCAN+rVV10 relaxation in VASP, 6 runs (98 to 102 atoms): 1,362 to 4,791 s each on 16 vCPUs (AMD EPYC, Intel Xeon).", "r²SCAN response to a field in VASP, 4 runs (98 to 102 atoms): 1,587 to 4,410 s each on 16 vCPUs (AMD EPYC, Intel Xeon).", "r²SCAN+rVV10 force constants in VASP, 4 runs (98 to 102 atoms): 1,592 to 1,867 s each on 16 vCPUs (AMD EPYC).", "r²SCAN+rVV10 elastic constants in VASP, 6 runs (98 to 102 atoms): 2,028 to 4,379 s each on 16 vCPUs (AMD EPYC).", "HSE06 levels in VASP, 4 runs (98 to 102 atoms): 315 to 416 s each on 16 vCPUs (AMD EPYC).", "r²SCAN optical spectrum in VASP, 4 runs (98 to 102 atoms): 1,389 to 1,750 s each on 16 vCPUs (AMD EPYC, Intel Xeon)."]}